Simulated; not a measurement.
{"formula": "Hf(CN2)2", "space_group": "Pbcn", "property": "lattice thermal conductivity", "of": {"temperature_K": 300}, "method": {"name": "the phonons' Boltzmann equation with three-phonon, four-phonon and isotope scattering, and wave-like tunnelling between branches, on forces from r²SCAN", "program": "The DFT code, and phono3py 4.13, with our own scripts for the force constants, the four-phonon rates and the isotopes' scattering", "known_error": "In our test of r²SCAN near 300 K on 44 crystals that are bonded in three dimensions, it lay typically 13% above single crystals' measured values and 50% above polycrystals', and one in ten was off by a factor of 2. Our first tests had four-phonon rates from the quartic constants alone. With this record's method, on r²SCAN's or r²SCAN+rVV10's forces from the DFT code, 68 crystals' conductivities near 300 K lay a median of 12% above their measured values, and missed them by a factor of 1.3 on average. Most of those have no molecular ion."}, "notes": ["The crystal is taken as perfectly ordered, and any mixing of its elements on one kind of site, as in a solid solution, would usually lower the conductivity, and greatly if their masses differ widely.", "The conductivity is a mean over directions, for the perfect lattice as it is at 0 K, whether or not that survives to this temperature.", "The force constants were fitted to the forces in 50 randomly displaced supercells, with Born charges found by perturbation theory with r²SCAN.", "The strongest bonds set the cubic forces' share, which says little of a loosely held atom.", "The carriers' medians are weighted by the heat that each mode carries, and that of the free path needn't be the product of the other two. These medians follow whichever modes still carry the heat, so more scattering can raise them.", "Branches are counted from the lowest at each wavevector.", "The phonons' mesh has 225 wavevectors, and a listed mode's share of the heat is that of all its equivalent wavevectors together. The modes nearest Γ also stand for the longer waves that the mesh misses, so their shares, and those of the lowest frequencies, depend on the mesh.", "Tunnelling between branches is in the conductivity, and is left out of the shares of the heat and of the medians.", "The grains' walls are taken to scatter every phonon. The values by axis within one grain have the bulk crystal's tunnelling.", "An element's sites are numbered in the order in which the structure lists them.", "Wavevectors q are in the reciprocal axes of the conventional cell.", "The values leave out spin–orbit coupling.", "The remaining notes are on the crystal's structure and ground state.", "The gap in r²SCAN is typically 20 to 30% too narrow, by our tests."], "values": {"conductivity_W_per_m_K": 2.6, "conductivity_by_axis_W_per_m_K": {"a": 3.7, "b": 1.9, "c": 2.3}, "isotopically_pure_conductivity_W_per_m_K": 2.6, "conductivity_in_100_nm_grains_W_per_m_K": 2.1, "conductivity_by_axis_within_one_100_nm_grain_W_per_m_K": {"a": 3.0, "b": 1.5, "c": 1.7}, "frequency_below_which_heat_is_carried_in_100_nm_grains_cm-1": {"50%": 53, "90%": 204}, "percent_of_heat_by_the_lowest_three_branches_in_100_nm_grains": 55, "lattice_thermal_diffusivity_mm2_per_s": 1.6, "isochoric_heat_capacity_MJ_per_m3_K": 1.65, "heat_carriers": {"median_free_path_nm": 21, "median_speed_km_per_s": 2.1, "median_lifetime_ps": 7.7, "percent_of_heat_capacity_that_carries_half_the_heat": 1.5}, "frequency_below_which_heat_is_carried_cm-1": {"50%": 42, "90%": 180}, "percent_of_heat_by_frequency_cm-1": {"0 to 50": 58, "50 to 100": 20, "100 to 150": 9, "150 to 200": 6, "200 to 250": 3, "250 to 300": 1, "over 300": 4}, "percent_of_heat_by_branch": {"1": 28, "2": 27, "3": 10, "4": 9, "5": 3, "6": 1, "7 to 84": 23}, "modes_that_carry_the_most_heat": [{"branch": 2, "at": "q = (0, 0, 1/9)", "equivalent_wavevectors": 2, "frequency_cm-1": 18, "speed_km_per_s": 2.9, "lifetime_ps": 90, "percent_of_heat": 3.9}, {"branch": 1, "at": "q = (1/5, 0, 0)", "equivalent_wavevectors": 2, "frequency_cm-1": 21, "speed_km_per_s": 2.6, "lifetime_ps": 67, "percent_of_heat": 3.1}, {"branch": 2, "at": "q = (1/5, 1/5, 1/9)", "equivalent_wavevectors": 8, "frequency_cm-1": 30, "speed_km_per_s": 2.3, "lifetime_ps": 21, "percent_of_heat": 2.3}, {"branch": 1, "at": "q = (1/5, 0, 1/9)", "equivalent_wavevectors": 4, "frequency_cm-1": 23, "speed_km_per_s": 2.6, "lifetime_ps": 31, "percent_of_heat": 2.3}, {"branch": 1, "at": "q = (0, 1/5, 1/9)", "equivalent_wavevectors": 4, "frequency_cm-1": 22, "speed_km_per_s": 2.1, "lifetime_ps": 39, "percent_of_heat": 2.0}, {"branch": 3, "at": "q = (0, 0, 1/9)", "equivalent_wavevectors": 2, "frequency_cm-1": 25, "speed_km_per_s": 3.8, "lifetime_ps": 27, "percent_of_heat": 2.0}, {"branch": 2, "at": "q = (1/5, 0, 1/9)", "equivalent_wavevectors": 4, "frequency_cm-1": 29, "speed_km_per_s": 3.5, "lifetime_ps": 14, "percent_of_heat": 1.8}, {"branch": 1, "at": "q = (1/5, 1/5, 1/9)", "equivalent_wavevectors": 8, "frequency_cm-1": 17, "speed_km_per_s": 1.8, "lifetime_ps": 27, "percent_of_heat": 1.8}], "heat_capacity_weighted_anharmonic_linewidth_percent_of_frequency": 2.2, "cubic_forces_at_classical_thermal_displacements_percent_of_harmonic": 15, "four_phonon_percent_of_heat_carrying_phonons_scattering": 7, "tunnelling_percent_of_conductivity": 13}, "structure": {"cell": {"a": 9.234, "b": 8.236, "c": 5.945}, "sites": [["Hf", "4c", 0, 0.1135, 0.25], ["C", "8d", 0.2353, 0.1449, 0.6118], ["N", "8d", 0.1208, 0.0744, 0.5607], ["N", "8d", 0.1546, 0.2872, 0.1579]], "relaxed_in": "r²SCAN", "starting_structure": "a calculated one from the Open Quantum Materials Database"}, "ground_state": {"method": "r²SCAN", "program": "dft", "energy_above_hull_meV_per_atom": 25, "magnetic_order": "none"}, "notes_on_the_results": {"notes": ["The isotopes' scattering is by Tamura's formula, with each atom's density of modes from our own sum over 11,904 wavevectors, in place of phono3py's widths.", "The four-phonon rates are our own sum of the golden rule. Beside the quartic constants, their amplitude has the cubic ones in second order, which cancel much of the quartic term where stiff bonds swing.", "Resonances, which the three-phonon rates already count, are subtracted from the four-phonon ones, and a rate that then falls below zero is set to zero.", "The conductivity would be 8% higher without four-phonon scattering, and 1% lower in the relaxation-time approximation.", "Our own correction for the longest sound waves, which phono3py's mesh samples poorly, gives 11% of the conductivity.", "Tunnelling isn't calculated again for the mean values without four-phonon scattering, with one isotope of each element and in grains, but is held at 0.33 W/(m K).", "By the fitted force constants, the lowest optical mode at Γ is 60 cm⁻¹, moving the atoms mostly along c, with 74% of its kinetic energy on Hf and 23% on N (14% on N1); and the lowest mode of the waves that double the cell, at q = (1/2, 1/2, 0), is 26 cm⁻¹, with 76% of its kinetic energy on Hf and 19% on N (10% on N1). Under 40 cm⁻¹ the fit can be off by tens of cm⁻¹, and can hide a weak instability.", "A separate calculation of its harmonic spectrum, by frozen waves, found no imaginary mode at its own wavevectors."]}, "run_times": {"this_property": ["Drawing of randomly displaced supercells: 3 s on 4 vCPUs (AMD EPYC).", "r²SCAN single point, 50 runs: from 10 s (112 atoms, 2 k-points) to 52 s (140 atoms, 6 k-points) on 16 vCPUs (AMD EPYC), summing to 18 min.", "r²SCAN single point, 4 runs (84 atoms, 2 k-points): 17 to 18 s each on 4 vCPUs (AMD EPYC), summing to 70 s.", "r²SCAN DFPT permittivity and Born charges with their ground state (28 atoms, 24 k-points, further k-points of its own for the field's response): 27 s on 16 vCPUs (AMD EPYC).", "phono3py and our own script, phonon Boltzmann transport with three-phonon scattering and randomly sampled four-phonon processes, after a fit of force constants to given forces (28 atoms, 225 three-phonon q-points): 26 min on 16 vCPUs (AMD EPYC).", "Together these used 12 vCPU-hours."]}}